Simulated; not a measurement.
{"series": "Trapped holes in amorphous In–Ga–Zn oxides in which Zn is 2/3 of the cations", "what_changes": "how much of the rest is Ga, in place of In, and the rate of cooling where the members' names differ in it", "about": "These values are gathered from the members' own records, and the series may have further members that aren't given here. A pair of members is compared in the methods that have both. The methods disagree on it if two put it in opposite orders, each by more than any stated margin, and it's otherwise too close to tell if one is within that margin. Signs are counted likewise. A percentage is null where the mean size is within the margin. Agreement between methods doesn't show that they're right.", "quantities": [{"quantity": "the mean over sites of the level (+2/0) from the conduction edge, in eV", "methods_and_checks": ["Plane-wave PAW DFT in our DFT code, in periodic amorphous cells of about 72 metal atoms that a learned potential quenched and r²SCAN relaxed. r²SCAN found the structures, and the hybrids are single points there. DD-PBE0 has 1/ε∞ of exact exchange, and HISS is a double range-separated hybrid. Each site is an O that was chosen for having the largest share of its cell's highest filled level in r²SCAN. \"HSE06, relaxed\" is no single point, but has each structure converged again in HSE06. At each charge DFT relaxed starting structures about the site. Where a first round of those gave a form of the wanted sort, with an even number of electrons, a learned potential proposed more. The lowest form of that sort was taken, which needn't be the lowest in the cell. Where hops were searched, it then settled, step by step, into any lower minimum that it reaches with its charge kept, either over less than 0.2 eV or, if that minimum is no hop away, by a way no higher than its lowest hop. The film wasn't annealed about it. No atom comes or goes, and charge 0 is the perfect film. At +2 two O are bonded, as a peroxide. The first starts lay within about 3.5 Å of the chosen O, and were followed wherever they relaxed to. At +1 one hole is trapped, within 4.2 Å of the chosen O, and may lie on other atoms. A single hole counts as trapped if two atoms have at least 0.45 of its spin in r²SCAN, by Hirshfeld's moments. r²SCAN tends to spread a hole, and to distort the film too little about it. It may find none where a hybrid would, and the hybrids' single points may bind one too weakly. That, or a missed form, would make the correlation energy U too low. So a hole was also relaxed in HSE06 directly, with the metals pushed back from one O near the defect, and the spin set there. It began from r²SCAN's lowest minimum, or from the form with no hole, and r²SCAN's starts may include its result. In \"HSE06, relaxed\", levels and comparisons between sites take the lower of the two forms, unless that hole went over 4.2 Å away. Where it's over 0.1 eV the lower, those comparisons leave out the other methods' values that involve this charge, as a film's means always do. They leave out those values in every method where HSE06's hole didn't stay at the defect, and r²SCAN's lies over 0.2 eV above one that spread or went elsewhere. A formation energy has the Fermi level at the same method's conduction edge and has Kumagai and Oba's correction for a charge's images. A level (q/q′) is the Fermi level at which those charges' lowest forms tie. Unless they say otherwise, levels are counted from the same method's conduction edge in the perfect cell, with its atoms at rest, so a positive one is in the band. The valence edge is that cell's highest filled level, and a level under it means that the holes would rather be in the band. Two charges' forms may lie at different places, and what is calculated from both then includes the energy of that move. A site that has no such form, as one that traps nothing, has no value. Two sites that lead to one form count once. The methods share their sites, so they can agree on a difference that is only the sites' scatter. At 30 sites of ten such defects in three compositions, r²SCAN's search was repeated with up to twice the starts and other random shakes. Of their 55 forms, 51 kept their energy within 0.05 eV. The other four differed by 0.3 to 0.5 eV (20 to 35% of r²SCAN's mean gap), two each way, so a search can miss a lower form. In cells four times as large, relaxed again in r²SCAN at the lower cutoff and with no new search, 55 formation energies moved by 0.13 eV, and 39 levels by 0.12 (root mean squares; both about 9% of that gap). Those of charged added O, of two holes and of two trapped electrons moved by up to 0.5. One lone hole spread further there. At the same structures, 16 r²SCAN levels differed in VASP by 0.04 eV, and 47 formation energies by 0.08 (root mean squares; 3 and 6% of that gap). From each method's conduction edge, 27 two-electron levels of added O, and of N, F or Cl in an O's place, lay on average 0.60 eV higher in r²SCAN than in the RPA with G₀W₀'s edge, and 0.42 higher in HSE06 (20 and 14% of G₀W₀'s gap). DD-PBE0's and HISS's differed from the RPA's by 2 and 4% of it (root mean squares). No energy or level of this defect in an amorphous film was compared with a measurement, so those and their trends with composition are unchecked. We found no sound measured energy of a peroxide of In, Ga or Zn. In crystals, the enthalpies of making Li₂O₂, SrO₂ and BaO₂ from their metals' oxides and O₂ were compared with measured ones, at 298 K and with r²SCAN's harmonic modes. HSE06's were too high by 0.29 eV for each added O (a root mean square; 49% of their size), which misses our bar of 0.2 eV, DD-PBE0's by 49%, HISS's by 41% and r²SCAN's by 27%. HSE06's changes between metals were off by 17% of the measured changes, within our bar of 50%. In crystalline β-Ga₂O₃ a spin resonance is put down to a hole that traps itself on one O, though that is disputed. r²SCAN's search found none there, which is a miss. HSE06's direct relaxation was added after that, and so doesn't count, but traps one, with its level 0.14 eV (3% of the gap) over the valence edge. HSE06's gap of amorphous InGaZnO₄ is 21% under measured ones, and DD-PBE0's and HISS's are 8 to 9% over."], "members": [{"member": "In:Ga:Zn = 1:0:2, cooled at 10 K/ps", "note": "Over 7 of 7 sites, with a standard error of about 0.06.", "r²SCAN": -1.18, "HSE06": -1.38, "DD-PBE0": -1.68, "HISS": -1.87, "HSE06, relaxed": -1.4}, {"member": "In:Ga:Zn = 1:1:4, cooled at 10 K/ps", "note": "Over 6 of 6 sites, with a standard error of about 0.10.", "r²SCAN": -1.51, "HSE06": -1.7, "DD-PBE0": -2.1, "HISS": -2.13, "HSE06, relaxed": -1.71}, {"member": "In:Ga:Zn = 0:1:2, cooled at 30 K/ps", "note": "Over 7 of 7 sites, with a standard error of about 0.10.", "r²SCAN": -1.9, "HSE06": -2.16, "DD-PBE0": -2.68, "HISS": -2.58, "HSE06, relaxed": -2.17}], "agreement": {"margin": 0.15, "all methods": {"on_each_member's_sign": {"agree": 3, "disagree": 0}, "on_each_pair's_order": {"agree": 3, "disagree": 0}}, "HSE06 against r²SCAN": {"on_each_member's_sign": {"agree": 3, "disagree": 0}, "on_each_pair's_order": {"agree": 3, "disagree": 0}, "mean_difference": -0.217, "mean_absolute_difference_as_percent_of_the_mean_size": 14.2, "mean_absolute_difference_in_changes_between_members_as_percent_of_their_mean_size": 9.7}, "DD-PBE0 against r²SCAN": {"on_each_member's_sign": {"agree": 3, "disagree": 0}, "on_each_pair's_order": {"agree": 3, "disagree": 0}, "mean_difference": -0.623, "mean_absolute_difference_as_percent_of_the_mean_size": 40.7, "mean_absolute_difference_in_changes_between_members_as_percent_of_their_mean_size": 38.9}, "HISS against r²SCAN": {"on_each_member's_sign": {"agree": 3, "disagree": 0}, "on_each_pair's_order": {"agree": 3, "disagree": 0}, "mean_difference": -0.663, "mean_absolute_difference_as_percent_of_the_mean_size": 43.4, "mean_absolute_difference_in_changes_between_members_as_percent_of_their_mean_size": 9.7}, "HSE06, relaxed against r²SCAN": {"on_each_member's_sign": {"agree": 3, "disagree": 0}, "on_each_pair's_order": {"agree": 3, "disagree": 0}, "mean_difference": -0.23, "mean_absolute_difference_as_percent_of_the_mean_size": 15.0, "mean_absolute_difference_in_changes_between_members_as_percent_of_their_mean_size": 9.7}}}, {"quantity": "the mean over sites of the level (+2/+1) from the conduction edge, in eV", "methods_and_checks": ["Plane-wave PAW DFT in our DFT code, in periodic amorphous cells of about 72 metal atoms that a learned potential quenched and r²SCAN relaxed. r²SCAN found the structures, and the hybrids are single points there. DD-PBE0 has 1/ε∞ of exact exchange, and HISS is a double range-separated hybrid. Each site is an O that was chosen for having the largest share of its cell's highest filled level in r²SCAN. \"HSE06, relaxed\" is no single point, but has each structure converged again in HSE06. At each charge DFT relaxed starting structures about the site. Where a first round of those gave a form of the wanted sort, with an even number of electrons, a learned potential proposed more. The lowest form of that sort was taken, which needn't be the lowest in the cell. Where hops were searched, it then settled, step by step, into any lower minimum that it reaches with its charge kept, either over less than 0.2 eV or, if that minimum is no hop away, by a way no higher than its lowest hop. The film wasn't annealed about it. No atom comes or goes, and charge 0 is the perfect film. At +2 two O are bonded, as a peroxide. The first starts lay within about 3.5 Å of the chosen O, and were followed wherever they relaxed to. At +1 one hole is trapped, within 4.2 Å of the chosen O, and may lie on other atoms. A single hole counts as trapped if two atoms have at least 0.45 of its spin in r²SCAN, by Hirshfeld's moments. r²SCAN tends to spread a hole, and to distort the film too little about it. It may find none where a hybrid would, and the hybrids' single points may bind one too weakly. That, or a missed form, would make the correlation energy U too low. So a hole was also relaxed in HSE06 directly, with the metals pushed back from one O near the defect, and the spin set there. It began from r²SCAN's lowest minimum, or from the form with no hole, and r²SCAN's starts may include its result. In \"HSE06, relaxed\", levels and comparisons between sites take the lower of the two forms, unless that hole went over 4.2 Å away. Where it's over 0.1 eV the lower, those comparisons leave out the other methods' values that involve this charge, as a film's means always do. They leave out those values in every method where HSE06's hole didn't stay at the defect, and r²SCAN's lies over 0.2 eV above one that spread or went elsewhere. A formation energy has the Fermi level at the same method's conduction edge and has Kumagai and Oba's correction for a charge's images. A level (q/q′) is the Fermi level at which those charges' lowest forms tie. Unless they say otherwise, levels are counted from the same method's conduction edge in the perfect cell, with its atoms at rest, so a positive one is in the band. The valence edge is that cell's highest filled level, and a level under it means that the holes would rather be in the band. Two charges' forms may lie at different places, and what is calculated from both then includes the energy of that move. A site that has no such form, as one that traps nothing, has no value. Two sites that lead to one form count once. The methods share their sites, so they can agree on a difference that is only the sites' scatter. At 30 sites of ten such defects in three compositions, r²SCAN's search was repeated with up to twice the starts and other random shakes. Of their 55 forms, 51 kept their energy within 0.05 eV. The other four differed by 0.3 to 0.5 eV (20 to 35% of r²SCAN's mean gap), two each way, so a search can miss a lower form. In cells four times as large, relaxed again in r²SCAN at the lower cutoff and with no new search, 55 formation energies moved by 0.13 eV, and 39 levels by 0.12 (root mean squares; both about 9% of that gap). Those of charged added O, of two holes and of two trapped electrons moved by up to 0.5. One lone hole spread further there. At the same structures, 16 r²SCAN levels differed in VASP by 0.04 eV, and 47 formation energies by 0.08 (root mean squares; 3 and 6% of that gap). From each method's conduction edge, 27 two-electron levels of added O, and of N, F or Cl in an O's place, lay on average 0.60 eV higher in r²SCAN than in the RPA with G₀W₀'s edge, and 0.42 higher in HSE06 (20 and 14% of G₀W₀'s gap). DD-PBE0's and HISS's differed from the RPA's by 2 and 4% of it (root mean squares). No energy or level of this defect in an amorphous film was compared with a measurement, so those and their trends with composition are unchecked. We found no sound measured energy of a peroxide of In, Ga or Zn. In crystals, the enthalpies of making Li₂O₂, SrO₂ and BaO₂ from their metals' oxides and O₂ were compared with measured ones, at 298 K and with r²SCAN's harmonic modes. HSE06's were too high by 0.29 eV for each added O (a root mean square; 49% of their size), which misses our bar of 0.2 eV, DD-PBE0's by 49%, HISS's by 41% and r²SCAN's by 27%. HSE06's changes between metals were off by 17% of the measured changes, within our bar of 50%. In crystalline β-Ga₂O₃ a spin resonance is put down to a hole that traps itself on one O, though that is disputed. r²SCAN's search found none there, which is a miss. HSE06's direct relaxation was added after that, and so doesn't count, but traps one, with its level 0.14 eV (3% of the gap) over the valence edge. HSE06's gap of amorphous InGaZnO₄ is 21% under measured ones, and DD-PBE0's and HISS's are 8 to 9% over."], "members": [{"member": "In:Ga:Zn = 1:0:2, cooled at 10 K/ps", "note": "Over 7 of 7 sites, with a standard error of about 0.06.", "HSE06, relaxed": -1.07}, {"member": "In:Ga:Zn = 1:1:4, cooled at 10 K/ps", "note": "Over 6 of 6 sites, with a standard error of about 0.16.", "HSE06, relaxed": -1.41}, {"member": "In:Ga:Zn = 0:1:2, cooled at 30 K/ps", "note": "Over 6 of 7 sites, with a standard error of about 0.20.", "HSE06, relaxed": -2.05}]}, {"quantity": "the mean over sites of the level (+1/0) from the conduction edge, in eV", "methods_and_checks": ["Plane-wave PAW DFT in our DFT code, in periodic amorphous cells of about 72 metal atoms that a learned potential quenched and r²SCAN relaxed. r²SCAN found the structures, and the hybrids are single points there. DD-PBE0 has 1/ε∞ of exact exchange, and HISS is a double range-separated hybrid. Each site is an O that was chosen for having the largest share of its cell's highest filled level in r²SCAN. \"HSE06, relaxed\" is no single point, but has each structure converged again in HSE06. At each charge DFT relaxed starting structures about the site. Where a first round of those gave a form of the wanted sort, with an even number of electrons, a learned potential proposed more. The lowest form of that sort was taken, which needn't be the lowest in the cell. Where hops were searched, it then settled, step by step, into any lower minimum that it reaches with its charge kept, either over less than 0.2 eV or, if that minimum is no hop away, by a way no higher than its lowest hop. The film wasn't annealed about it. No atom comes or goes, and charge 0 is the perfect film. At +2 two O are bonded, as a peroxide. The first starts lay within about 3.5 Å of the chosen O, and were followed wherever they relaxed to. At +1 one hole is trapped, within 4.2 Å of the chosen O, and may lie on other atoms. A single hole counts as trapped if two atoms have at least 0.45 of its spin in r²SCAN, by Hirshfeld's moments. r²SCAN tends to spread a hole, and to distort the film too little about it. It may find none where a hybrid would, and the hybrids' single points may bind one too weakly. That, or a missed form, would make the correlation energy U too low. So a hole was also relaxed in HSE06 directly, with the metals pushed back from one O near the defect, and the spin set there. It began from r²SCAN's lowest minimum, or from the form with no hole, and r²SCAN's starts may include its result. In \"HSE06, relaxed\", levels and comparisons between sites take the lower of the two forms, unless that hole went over 4.2 Å away. Where it's over 0.1 eV the lower, those comparisons leave out the other methods' values that involve this charge, as a film's means always do. They leave out those values in every method where HSE06's hole didn't stay at the defect, and r²SCAN's lies over 0.2 eV above one that spread or went elsewhere. A formation energy has the Fermi level at the same method's conduction edge and has Kumagai and Oba's correction for a charge's images. A level (q/q′) is the Fermi level at which those charges' lowest forms tie. Unless they say otherwise, levels are counted from the same method's conduction edge in the perfect cell, with its atoms at rest, so a positive one is in the band. The valence edge is that cell's highest filled level, and a level under it means that the holes would rather be in the band. Two charges' forms may lie at different places, and what is calculated from both then includes the energy of that move. A site that has no such form, as one that traps nothing, has no value. Two sites that lead to one form count once. The methods share their sites, so they can agree on a difference that is only the sites' scatter. At 30 sites of ten such defects in three compositions, r²SCAN's search was repeated with up to twice the starts and other random shakes. Of their 55 forms, 51 kept their energy within 0.05 eV. The other four differed by 0.3 to 0.5 eV (20 to 35% of r²SCAN's mean gap), two each way, so a search can miss a lower form. In cells four times as large, relaxed again in r²SCAN at the lower cutoff and with no new search, 55 formation energies moved by 0.13 eV, and 39 levels by 0.12 (root mean squares; both about 9% of that gap). Those of charged added O, of two holes and of two trapped electrons moved by up to 0.5. One lone hole spread further there. At the same structures, 16 r²SCAN levels differed in VASP by 0.04 eV, and 47 formation energies by 0.08 (root mean squares; 3 and 6% of that gap). From each method's conduction edge, 27 two-electron levels of added O, and of N, F or Cl in an O's place, lay on average 0.60 eV higher in r²SCAN than in the RPA with G₀W₀'s edge, and 0.42 higher in HSE06 (20 and 14% of G₀W₀'s gap). DD-PBE0's and HISS's differed from the RPA's by 2 and 4% of it (root mean squares). No energy or level of this defect in an amorphous film was compared with a measurement, so those and their trends with composition are unchecked. We found no sound measured energy of a peroxide of In, Ga or Zn. In crystals, the enthalpies of making Li₂O₂, SrO₂ and BaO₂ from their metals' oxides and O₂ were compared with measured ones, at 298 K and with r²SCAN's harmonic modes. HSE06's were too high by 0.29 eV for each added O (a root mean square; 49% of their size), which misses our bar of 0.2 eV, DD-PBE0's by 49%, HISS's by 41% and r²SCAN's by 27%. HSE06's changes between metals were off by 17% of the measured changes, within our bar of 50%. In crystalline β-Ga₂O₃ a spin resonance is put down to a hole that traps itself on one O, though that is disputed. r²SCAN's search found none there, which is a miss. HSE06's direct relaxation was added after that, and so doesn't count, but traps one, with its level 0.14 eV (3% of the gap) over the valence edge. HSE06's gap of amorphous InGaZnO₄ is 21% under measured ones, and DD-PBE0's and HISS's are 8 to 9% over."], "members": [{"member": "In:Ga:Zn = 1:0:2, cooled at 10 K/ps", "note": "Over 7 of 7 sites, with a standard error of about 0.08.", "HSE06, relaxed": -1.72}, {"member": "In:Ga:Zn = 1:1:4, cooled at 10 K/ps", "note": "Over 6 of 6 sites, with a standard error of about 0.05.", "HSE06, relaxed": -2.02}, {"member": "In:Ga:Zn = 0:1:2, cooled at 30 K/ps", "note": "Over 6 of 7 sites, with a standard error of about 0.06.", "HSE06, relaxed": -2.41}]}, {"quantity": "the mean over sites of the level (+2/0) over the valence edge, in eV", "methods_and_checks": ["Plane-wave PAW DFT in our DFT code, in periodic amorphous cells of about 72 metal atoms that a learned potential quenched and r²SCAN relaxed. r²SCAN found the structures, and the hybrids are single points there. DD-PBE0 has 1/ε∞ of exact exchange, and HISS is a double range-separated hybrid. Each site is an O that was chosen for having the largest share of its cell's highest filled level in r²SCAN. \"HSE06, relaxed\" is no single point, but has each structure converged again in HSE06. At each charge DFT relaxed starting structures about the site. Where a first round of those gave a form of the wanted sort, with an even number of electrons, a learned potential proposed more. The lowest form of that sort was taken, which needn't be the lowest in the cell. Where hops were searched, it then settled, step by step, into any lower minimum that it reaches with its charge kept, either over less than 0.2 eV or, if that minimum is no hop away, by a way no higher than its lowest hop. The film wasn't annealed about it. No atom comes or goes, and charge 0 is the perfect film. At +2 two O are bonded, as a peroxide. The first starts lay within about 3.5 Å of the chosen O, and were followed wherever they relaxed to. At +1 one hole is trapped, within 4.2 Å of the chosen O, and may lie on other atoms. A single hole counts as trapped if two atoms have at least 0.45 of its spin in r²SCAN, by Hirshfeld's moments. r²SCAN tends to spread a hole, and to distort the film too little about it. It may find none where a hybrid would, and the hybrids' single points may bind one too weakly. That, or a missed form, would make the correlation energy U too low. So a hole was also relaxed in HSE06 directly, with the metals pushed back from one O near the defect, and the spin set there. It began from r²SCAN's lowest minimum, or from the form with no hole, and r²SCAN's starts may include its result. In \"HSE06, relaxed\", levels and comparisons between sites take the lower of the two forms, unless that hole went over 4.2 Å away. Where it's over 0.1 eV the lower, those comparisons leave out the other methods' values that involve this charge, as a film's means always do. They leave out those values in every method where HSE06's hole didn't stay at the defect, and r²SCAN's lies over 0.2 eV above one that spread or went elsewhere. A formation energy has the Fermi level at the same method's conduction edge and has Kumagai and Oba's correction for a charge's images. A level (q/q′) is the Fermi level at which those charges' lowest forms tie. Unless they say otherwise, levels are counted from the same method's conduction edge in the perfect cell, with its atoms at rest, so a positive one is in the band. The valence edge is that cell's highest filled level, and a level under it means that the holes would rather be in the band. Two charges' forms may lie at different places, and what is calculated from both then includes the energy of that move. A site that has no such form, as one that traps nothing, has no value. Two sites that lead to one form count once. The methods share their sites, so they can agree on a difference that is only the sites' scatter. At 30 sites of ten such defects in three compositions, r²SCAN's search was repeated with up to twice the starts and other random shakes. Of their 55 forms, 51 kept their energy within 0.05 eV. The other four differed by 0.3 to 0.5 eV (20 to 35% of r²SCAN's mean gap), two each way, so a search can miss a lower form. In cells four times as large, relaxed again in r²SCAN at the lower cutoff and with no new search, 55 formation energies moved by 0.13 eV, and 39 levels by 0.12 (root mean squares; both about 9% of that gap). Those of charged added O, of two holes and of two trapped electrons moved by up to 0.5. One lone hole spread further there. At the same structures, 16 r²SCAN levels differed in VASP by 0.04 eV, and 47 formation energies by 0.08 (root mean squares; 3 and 6% of that gap). From each method's conduction edge, 27 two-electron levels of added O, and of N, F or Cl in an O's place, lay on average 0.60 eV higher in r²SCAN than in the RPA with G₀W₀'s edge, and 0.42 higher in HSE06 (20 and 14% of G₀W₀'s gap). DD-PBE0's and HISS's differed from the RPA's by 2 and 4% of it (root mean squares). No energy or level of this defect in an amorphous film was compared with a measurement, so those and their trends with composition are unchecked. We found no sound measured energy of a peroxide of In, Ga or Zn. In crystals, the enthalpies of making Li₂O₂, SrO₂ and BaO₂ from their metals' oxides and O₂ were compared with measured ones, at 298 K and with r²SCAN's harmonic modes. HSE06's were too high by 0.29 eV for each added O (a root mean square; 49% of their size), which misses our bar of 0.2 eV, DD-PBE0's by 49%, HISS's by 41% and r²SCAN's by 27%. HSE06's changes between metals were off by 17% of the measured changes, within our bar of 50%. In crystalline β-Ga₂O₃ a spin resonance is put down to a hole that traps itself on one O, though that is disputed. r²SCAN's search found none there, which is a miss. HSE06's direct relaxation was added after that, and so doesn't count, but traps one, with its level 0.14 eV (3% of the gap) over the valence edge. HSE06's gap of amorphous InGaZnO₄ is 21% under measured ones, and DD-PBE0's and HISS's are 8 to 9% over."], "members": [{"member": "In:Ga:Zn = 1:0:2, cooled at 10 K/ps", "note": "Over 7 of 7 sites, with a standard error of about 0.04.", "r²SCAN": -0.23, "HSE06": 0.67, "DD-PBE0": 1.04, "HISS": 1.07, "HSE06, relaxed": 0.71}, {"member": "In:Ga:Zn = 1:1:4, cooled at 10 K/ps", "note": "Over 6 of 6 sites, with a standard error of about 0.09.", "r²SCAN": -0.27, "HSE06": 0.69, "DD-PBE0": 1.2, "HISS": 1.16, "HSE06, relaxed": 0.72}, {"member": "In:Ga:Zn = 0:1:2, cooled at 30 K/ps", "note": "Over 7 of 7 sites, with a standard error of about 0.11.", "r²SCAN": -0.39, "HSE06": 0.57, "DD-PBE0": 1.27, "HISS": 1.05, "HSE06, relaxed": 0.59}], "agreement": {"margin": 0.16, "all methods": {"on_each_member's_sign": {"agree": 0, "disagree": 3}, "on_each_pair's_order": {"agree": 0, "disagree": 0, "too_close_to_tell": 3}}, "HSE06 against r²SCAN": {"on_each_member's_sign": {"agree": 0, "disagree": 3}, "on_each_pair's_order": {"agree": 0, "disagree": 0, "too_close_to_tell": 3}, "mean_difference": 0.94, "mean_absolute_difference_as_percent_of_the_mean_size": 316.9, "mean_absolute_difference_in_changes_between_members_as_percent_of_their_mean_size": null}, "DD-PBE0 against r²SCAN": {"on_each_member's_sign": {"agree": 0, "disagree": 3}, "on_each_pair's_order": {"agree": 0, "disagree": 0, "too_close_to_tell": 3}, "mean_difference": 1.47, "mean_absolute_difference_as_percent_of_the_mean_size": 494.4, "mean_absolute_difference_in_changes_between_members_as_percent_of_their_mean_size": null}, "HISS against r²SCAN": {"on_each_member's_sign": {"agree": 0, "disagree": 3}, "on_each_pair's_order": {"agree": 0, "disagree": 0, "too_close_to_tell": 3}, "mean_difference": 1.39, "mean_absolute_difference_as_percent_of_the_mean_size": 468.5, "mean_absolute_difference_in_changes_between_members_as_percent_of_their_mean_size": null}, "HSE06, relaxed against r²SCAN": {"on_each_member's_sign": {"agree": 0, "disagree": 3}, "on_each_pair's_order": {"agree": 0, "disagree": 0, "too_close_to_tell": 3}, "mean_difference": 0.97, "mean_absolute_difference_as_percent_of_the_mean_size": 327.0, "mean_absolute_difference_in_changes_between_members_as_percent_of_their_mean_size": null}}}, {"quantity": "the mean over sites of the level (+2/+1) over the valence edge, in eV", "methods_and_checks": ["Plane-wave PAW DFT in our DFT code, in periodic amorphous cells of about 72 metal atoms that a learned potential quenched and r²SCAN relaxed. r²SCAN found the structures, and the hybrids are single points there. DD-PBE0 has 1/ε∞ of exact exchange, and HISS is a double range-separated hybrid. Each site is an O that was chosen for having the largest share of its cell's highest filled level in r²SCAN. \"HSE06, relaxed\" is no single point, but has each structure converged again in HSE06. At each charge DFT relaxed starting structures about the site. Where a first round of those gave a form of the wanted sort, with an even number of electrons, a learned potential proposed more. The lowest form of that sort was taken, which needn't be the lowest in the cell. Where hops were searched, it then settled, step by step, into any lower minimum that it reaches with its charge kept, either over less than 0.2 eV or, if that minimum is no hop away, by a way no higher than its lowest hop. The film wasn't annealed about it. No atom comes or goes, and charge 0 is the perfect film. At +2 two O are bonded, as a peroxide. The first starts lay within about 3.5 Å of the chosen O, and were followed wherever they relaxed to. At +1 one hole is trapped, within 4.2 Å of the chosen O, and may lie on other atoms. A single hole counts as trapped if two atoms have at least 0.45 of its spin in r²SCAN, by Hirshfeld's moments. r²SCAN tends to spread a hole, and to distort the film too little about it. It may find none where a hybrid would, and the hybrids' single points may bind one too weakly. That, or a missed form, would make the correlation energy U too low. So a hole was also relaxed in HSE06 directly, with the metals pushed back from one O near the defect, and the spin set there. It began from r²SCAN's lowest minimum, or from the form with no hole, and r²SCAN's starts may include its result. In \"HSE06, relaxed\", levels and comparisons between sites take the lower of the two forms, unless that hole went over 4.2 Å away. Where it's over 0.1 eV the lower, those comparisons leave out the other methods' values that involve this charge, as a film's means always do. They leave out those values in every method where HSE06's hole didn't stay at the defect, and r²SCAN's lies over 0.2 eV above one that spread or went elsewhere. A formation energy has the Fermi level at the same method's conduction edge and has Kumagai and Oba's correction for a charge's images. A level (q/q′) is the Fermi level at which those charges' lowest forms tie. Unless they say otherwise, levels are counted from the same method's conduction edge in the perfect cell, with its atoms at rest, so a positive one is in the band. The valence edge is that cell's highest filled level, and a level under it means that the holes would rather be in the band. Two charges' forms may lie at different places, and what is calculated from both then includes the energy of that move. A site that has no such form, as one that traps nothing, has no value. Two sites that lead to one form count once. The methods share their sites, so they can agree on a difference that is only the sites' scatter. At 30 sites of ten such defects in three compositions, r²SCAN's search was repeated with up to twice the starts and other random shakes. Of their 55 forms, 51 kept their energy within 0.05 eV. The other four differed by 0.3 to 0.5 eV (20 to 35% of r²SCAN's mean gap), two each way, so a search can miss a lower form. In cells four times as large, relaxed again in r²SCAN at the lower cutoff and with no new search, 55 formation energies moved by 0.13 eV, and 39 levels by 0.12 (root mean squares; both about 9% of that gap). Those of charged added O, of two holes and of two trapped electrons moved by up to 0.5. One lone hole spread further there. At the same structures, 16 r²SCAN levels differed in VASP by 0.04 eV, and 47 formation energies by 0.08 (root mean squares; 3 and 6% of that gap). From each method's conduction edge, 27 two-electron levels of added O, and of N, F or Cl in an O's place, lay on average 0.60 eV higher in r²SCAN than in the RPA with G₀W₀'s edge, and 0.42 higher in HSE06 (20 and 14% of G₀W₀'s gap). DD-PBE0's and HISS's differed from the RPA's by 2 and 4% of it (root mean squares). No energy or level of this defect in an amorphous film was compared with a measurement, so those and their trends with composition are unchecked. We found no sound measured energy of a peroxide of In, Ga or Zn. In crystals, the enthalpies of making Li₂O₂, SrO₂ and BaO₂ from their metals' oxides and O₂ were compared with measured ones, at 298 K and with r²SCAN's harmonic modes. HSE06's were too high by 0.29 eV for each added O (a root mean square; 49% of their size), which misses our bar of 0.2 eV, DD-PBE0's by 49%, HISS's by 41% and r²SCAN's by 27%. HSE06's changes between metals were off by 17% of the measured changes, within our bar of 50%. In crystalline β-Ga₂O₃ a spin resonance is put down to a hole that traps itself on one O, though that is disputed. r²SCAN's search found none there, which is a miss. HSE06's direct relaxation was added after that, and so doesn't count, but traps one, with its level 0.14 eV (3% of the gap) over the valence edge. HSE06's gap of amorphous InGaZnO₄ is 21% under measured ones, and DD-PBE0's and HISS's are 8 to 9% over."], "members": [{"member": "In:Ga:Zn = 1:0:2, cooled at 10 K/ps", "note": "Over 7 of 7 sites, with a standard error of about 0.05.", "HSE06, relaxed": 1.04}, {"member": "In:Ga:Zn = 1:1:4, cooled at 10 K/ps", "note": "Over 6 of 6 sites, with a standard error of about 0.15.", "HSE06, relaxed": 1.02}, {"member": "In:Ga:Zn = 0:1:2, cooled at 30 K/ps", "note": "Over 6 of 7 sites, with a standard error of about 0.23.", "HSE06, relaxed": 0.74}]}, {"quantity": "the mean over sites of the level (+1/0) over the valence edge, in eV", "methods_and_checks": ["Plane-wave PAW DFT in our DFT code, in periodic amorphous cells of about 72 metal atoms that a learned potential quenched and r²SCAN relaxed. r²SCAN found the structures, and the hybrids are single points there. DD-PBE0 has 1/ε∞ of exact exchange, and HISS is a double range-separated hybrid. Each site is an O that was chosen for having the largest share of its cell's highest filled level in r²SCAN. \"HSE06, relaxed\" is no single point, but has each structure converged again in HSE06. At each charge DFT relaxed starting structures about the site. Where a first round of those gave a form of the wanted sort, with an even number of electrons, a learned potential proposed more. The lowest form of that sort was taken, which needn't be the lowest in the cell. Where hops were searched, it then settled, step by step, into any lower minimum that it reaches with its charge kept, either over less than 0.2 eV or, if that minimum is no hop away, by a way no higher than its lowest hop. The film wasn't annealed about it. No atom comes or goes, and charge 0 is the perfect film. At +2 two O are bonded, as a peroxide. The first starts lay within about 3.5 Å of the chosen O, and were followed wherever they relaxed to. At +1 one hole is trapped, within 4.2 Å of the chosen O, and may lie on other atoms. A single hole counts as trapped if two atoms have at least 0.45 of its spin in r²SCAN, by Hirshfeld's moments. r²SCAN tends to spread a hole, and to distort the film too little about it. It may find none where a hybrid would, and the hybrids' single points may bind one too weakly. That, or a missed form, would make the correlation energy U too low. So a hole was also relaxed in HSE06 directly, with the metals pushed back from one O near the defect, and the spin set there. It began from r²SCAN's lowest minimum, or from the form with no hole, and r²SCAN's starts may include its result. In \"HSE06, relaxed\", levels and comparisons between sites take the lower of the two forms, unless that hole went over 4.2 Å away. Where it's over 0.1 eV the lower, those comparisons leave out the other methods' values that involve this charge, as a film's means always do. They leave out those values in every method where HSE06's hole didn't stay at the defect, and r²SCAN's lies over 0.2 eV above one that spread or went elsewhere. A formation energy has the Fermi level at the same method's conduction edge and has Kumagai and Oba's correction for a charge's images. A level (q/q′) is the Fermi level at which those charges' lowest forms tie. Unless they say otherwise, levels are counted from the same method's conduction edge in the perfect cell, with its atoms at rest, so a positive one is in the band. The valence edge is that cell's highest filled level, and a level under it means that the holes would rather be in the band. Two charges' forms may lie at different places, and what is calculated from both then includes the energy of that move. A site that has no such form, as one that traps nothing, has no value. Two sites that lead to one form count once. The methods share their sites, so they can agree on a difference that is only the sites' scatter. At 30 sites of ten such defects in three compositions, r²SCAN's search was repeated with up to twice the starts and other random shakes. Of their 55 forms, 51 kept their energy within 0.05 eV. The other four differed by 0.3 to 0.5 eV (20 to 35% of r²SCAN's mean gap), two each way, so a search can miss a lower form. In cells four times as large, relaxed again in r²SCAN at the lower cutoff and with no new search, 55 formation energies moved by 0.13 eV, and 39 levels by 0.12 (root mean squares; both about 9% of that gap). Those of charged added O, of two holes and of two trapped electrons moved by up to 0.5. One lone hole spread further there. At the same structures, 16 r²SCAN levels differed in VASP by 0.04 eV, and 47 formation energies by 0.08 (root mean squares; 3 and 6% of that gap). From each method's conduction edge, 27 two-electron levels of added O, and of N, F or Cl in an O's place, lay on average 0.60 eV higher in r²SCAN than in the RPA with G₀W₀'s edge, and 0.42 higher in HSE06 (20 and 14% of G₀W₀'s gap). DD-PBE0's and HISS's differed from the RPA's by 2 and 4% of it (root mean squares). No energy or level of this defect in an amorphous film was compared with a measurement, so those and their trends with composition are unchecked. We found no sound measured energy of a peroxide of In, Ga or Zn. In crystals, the enthalpies of making Li₂O₂, SrO₂ and BaO₂ from their metals' oxides and O₂ were compared with measured ones, at 298 K and with r²SCAN's harmonic modes. HSE06's were too high by 0.29 eV for each added O (a root mean square; 49% of their size), which misses our bar of 0.2 eV, DD-PBE0's by 49%, HISS's by 41% and r²SCAN's by 27%. HSE06's changes between metals were off by 17% of the measured changes, within our bar of 50%. In crystalline β-Ga₂O₃ a spin resonance is put down to a hole that traps itself on one O, though that is disputed. r²SCAN's search found none there, which is a miss. HSE06's direct relaxation was added after that, and so doesn't count, but traps one, with its level 0.14 eV (3% of the gap) over the valence edge. HSE06's gap of amorphous InGaZnO₄ is 21% under measured ones, and DD-PBE0's and HISS's are 8 to 9% over."], "members": [{"member": "In:Ga:Zn = 1:0:2, cooled at 10 K/ps", "note": "Over 7 of 7 sites, with a standard error of about 0.06.", "HSE06, relaxed": 0.38}, {"member": "In:Ga:Zn = 1:1:4, cooled at 10 K/ps", "note": "Over 6 of 6 sites, with a standard error of about 0.06.", "HSE06, relaxed": 0.41}, {"member": "In:Ga:Zn = 0:1:2, cooled at 30 K/ps", "note": "Over 6 of 7 sites, with a standard error of about 0.05.", "HSE06, relaxed": 0.38}]}, {"quantity": "the mean over sites of the correlation energy U, which is the second electron's level less the first's, in eV", "methods_and_checks": ["Plane-wave PAW DFT in our DFT code, in periodic amorphous cells of about 72 metal atoms that a learned potential quenched and r²SCAN relaxed. r²SCAN found the structures, and the hybrids are single points there. DD-PBE0 has 1/ε∞ of exact exchange, and HISS is a double range-separated hybrid. Each site is an O that was chosen for having the largest share of its cell's highest filled level in r²SCAN. \"HSE06, relaxed\" is no single point, but has each structure converged again in HSE06. At each charge DFT relaxed starting structures about the site. Where a first round of those gave a form of the wanted sort, with an even number of electrons, a learned potential proposed more. The lowest form of that sort was taken, which needn't be the lowest in the cell. Where hops were searched, it then settled, step by step, into any lower minimum that it reaches with its charge kept, either over less than 0.2 eV or, if that minimum is no hop away, by a way no higher than its lowest hop. The film wasn't annealed about it. No atom comes or goes, and charge 0 is the perfect film. At +2 two O are bonded, as a peroxide. The first starts lay within about 3.5 Å of the chosen O, and were followed wherever they relaxed to. At +1 one hole is trapped, within 4.2 Å of the chosen O, and may lie on other atoms. A single hole counts as trapped if two atoms have at least 0.45 of its spin in r²SCAN, by Hirshfeld's moments. r²SCAN tends to spread a hole, and to distort the film too little about it. It may find none where a hybrid would, and the hybrids' single points may bind one too weakly. That, or a missed form, would make the correlation energy U too low. So a hole was also relaxed in HSE06 directly, with the metals pushed back from one O near the defect, and the spin set there. It began from r²SCAN's lowest minimum, or from the form with no hole, and r²SCAN's starts may include its result. In \"HSE06, relaxed\", levels and comparisons between sites take the lower of the two forms, unless that hole went over 4.2 Å away. Where it's over 0.1 eV the lower, those comparisons leave out the other methods' values that involve this charge, as a film's means always do. They leave out those values in every method where HSE06's hole didn't stay at the defect, and r²SCAN's lies over 0.2 eV above one that spread or went elsewhere. A formation energy has the Fermi level at the same method's conduction edge and has Kumagai and Oba's correction for a charge's images. A level (q/q′) is the Fermi level at which those charges' lowest forms tie. Unless they say otherwise, levels are counted from the same method's conduction edge in the perfect cell, with its atoms at rest, so a positive one is in the band. The valence edge is that cell's highest filled level, and a level under it means that the holes would rather be in the band. Two charges' forms may lie at different places, and what is calculated from both then includes the energy of that move. A site that has no such form, as one that traps nothing, has no value. Two sites that lead to one form count once. The methods share their sites, so they can agree on a difference that is only the sites' scatter. At 30 sites of ten such defects in three compositions, r²SCAN's search was repeated with up to twice the starts and other random shakes. Of their 55 forms, 51 kept their energy within 0.05 eV. The other four differed by 0.3 to 0.5 eV (20 to 35% of r²SCAN's mean gap), two each way, so a search can miss a lower form. In cells four times as large, relaxed again in r²SCAN at the lower cutoff and with no new search, 55 formation energies moved by 0.13 eV, and 39 levels by 0.12 (root mean squares; both about 9% of that gap). Those of charged added O, of two holes and of two trapped electrons moved by up to 0.5. One lone hole spread further there. At the same structures, 16 r²SCAN levels differed in VASP by 0.04 eV, and 47 formation energies by 0.08 (root mean squares; 3 and 6% of that gap). From each method's conduction edge, 27 two-electron levels of added O, and of N, F or Cl in an O's place, lay on average 0.60 eV higher in r²SCAN than in the RPA with G₀W₀'s edge, and 0.42 higher in HSE06 (20 and 14% of G₀W₀'s gap). DD-PBE0's and HISS's differed from the RPA's by 2 and 4% of it (root mean squares). No energy or level of this defect in an amorphous film was compared with a measurement, so those and their trends with composition are unchecked. We found no sound measured energy of a peroxide of In, Ga or Zn. In crystals, the enthalpies of making Li₂O₂, SrO₂ and BaO₂ from their metals' oxides and O₂ were compared with measured ones, at 298 K and with r²SCAN's harmonic modes. HSE06's were too high by 0.29 eV for each added O (a root mean square; 49% of their size), which misses our bar of 0.2 eV, DD-PBE0's by 49%, HISS's by 41% and r²SCAN's by 27%. HSE06's changes between metals were off by 17% of the measured changes, within our bar of 50%. In crystalline β-Ga₂O₃ a spin resonance is put down to a hole that traps itself on one O, though that is disputed. r²SCAN's search found none there, which is a miss. HSE06's direct relaxation was added after that, and so doesn't count, but traps one, with its level 0.14 eV (3% of the gap) over the valence edge. HSE06's gap of amorphous InGaZnO₄ is 21% under measured ones, and DD-PBE0's and HISS's are 8 to 9% over."], "members": [{"member": "In:Ga:Zn = 1:0:2, cooled at 10 K/ps", "note": "Over 7 of 7 sites, with a standard error of about 0.09.", "HSE06, relaxed": -0.66}, {"member": "In:Ga:Zn = 1:1:4, cooled at 10 K/ps", "note": "Over 6 of 6 sites, with a standard error of about 0.13.", "HSE06, relaxed": -0.61}, {"member": "In:Ga:Zn = 0:1:2, cooled at 30 K/ps", "note": "Over 6 of 7 sites, with a standard error of about 0.22.", "HSE06, relaxed": -0.36}]}, {"quantity": "the mean over sites of the formation energy at charge +2, in eV", "methods_and_checks": ["Plane-wave PAW DFT in our DFT code, in periodic amorphous cells of about 72 metal atoms that a learned potential quenched and r²SCAN relaxed. r²SCAN found the structures, and the hybrids are single points there. DD-PBE0 has 1/ε∞ of exact exchange, and HISS is a double range-separated hybrid. Each site is an O that was chosen for having the largest share of its cell's highest filled level in r²SCAN. \"HSE06, relaxed\" is no single point, but has each structure converged again in HSE06. At each charge DFT relaxed starting structures about the site. Where a first round of those gave a form of the wanted sort, with an even number of electrons, a learned potential proposed more. The lowest form of that sort was taken, which needn't be the lowest in the cell. Where hops were searched, it then settled, step by step, into any lower minimum that it reaches with its charge kept, either over less than 0.2 eV or, if that minimum is no hop away, by a way no higher than its lowest hop. The film wasn't annealed about it. No atom comes or goes, and charge 0 is the perfect film. At +2 two O are bonded, as a peroxide. The first starts lay within about 3.5 Å of the chosen O, and were followed wherever they relaxed to. At +1 one hole is trapped, within 4.2 Å of the chosen O, and may lie on other atoms. A single hole counts as trapped if two atoms have at least 0.45 of its spin in r²SCAN, by Hirshfeld's moments. r²SCAN tends to spread a hole, and to distort the film too little about it. It may find none where a hybrid would, and the hybrids' single points may bind one too weakly. That, or a missed form, would make the correlation energy U too low. So a hole was also relaxed in HSE06 directly, with the metals pushed back from one O near the defect, and the spin set there. It began from r²SCAN's lowest minimum, or from the form with no hole, and r²SCAN's starts may include its result. In \"HSE06, relaxed\", levels and comparisons between sites take the lower of the two forms, unless that hole went over 4.2 Å away. Where it's over 0.1 eV the lower, those comparisons leave out the other methods' values that involve this charge, as a film's means always do. They leave out those values in every method where HSE06's hole didn't stay at the defect, and r²SCAN's lies over 0.2 eV above one that spread or went elsewhere. A formation energy has the Fermi level at the same method's conduction edge and has Kumagai and Oba's correction for a charge's images. A level (q/q′) is the Fermi level at which those charges' lowest forms tie. Unless they say otherwise, levels are counted from the same method's conduction edge in the perfect cell, with its atoms at rest, so a positive one is in the band. The valence edge is that cell's highest filled level, and a level under it means that the holes would rather be in the band. Two charges' forms may lie at different places, and what is calculated from both then includes the energy of that move. A site that has no such form, as one that traps nothing, has no value. Two sites that lead to one form count once. The methods share their sites, so they can agree on a difference that is only the sites' scatter. At 30 sites of ten such defects in three compositions, r²SCAN's search was repeated with up to twice the starts and other random shakes. Of their 55 forms, 51 kept their energy within 0.05 eV. The other four differed by 0.3 to 0.5 eV (20 to 35% of r²SCAN's mean gap), two each way, so a search can miss a lower form. In cells four times as large, relaxed again in r²SCAN at the lower cutoff and with no new search, 55 formation energies moved by 0.13 eV, and 39 levels by 0.12 (root mean squares; both about 9% of that gap). Those of charged added O, of two holes and of two trapped electrons moved by up to 0.5. One lone hole spread further there. At the same structures, 16 r²SCAN levels differed in VASP by 0.04 eV, and 47 formation energies by 0.08 (root mean squares; 3 and 6% of that gap). From each method's conduction edge, 27 two-electron levels of added O, and of N, F or Cl in an O's place, lay on average 0.60 eV higher in r²SCAN than in the RPA with G₀W₀'s edge, and 0.42 higher in HSE06 (20 and 14% of G₀W₀'s gap). DD-PBE0's and HISS's differed from the RPA's by 2 and 4% of it (root mean squares). No energy or level of this defect in an amorphous film was compared with a measurement, so those and their trends with composition are unchecked. We found no sound measured energy of a peroxide of In, Ga or Zn. In crystals, the enthalpies of making Li₂O₂, SrO₂ and BaO₂ from their metals' oxides and O₂ were compared with measured ones, at 298 K and with r²SCAN's harmonic modes. HSE06's were too high by 0.29 eV for each added O (a root mean square; 49% of their size), which misses our bar of 0.2 eV, DD-PBE0's by 49%, HISS's by 41% and r²SCAN's by 27%. HSE06's changes between metals were off by 17% of the measured changes, within our bar of 50%. In crystalline β-Ga₂O₃ a spin resonance is put down to a hole that traps itself on one O, though that is disputed. r²SCAN's search found none there, which is a miss. HSE06's direct relaxation was added after that, and so doesn't count, but traps one, with its level 0.14 eV (3% of the gap) over the valence edge. HSE06's gap of amorphous InGaZnO₄ is 21% under measured ones, and DD-PBE0's and HISS's are 8 to 9% over."], "members": [{"member": "In:Ga:Zn = 1:0:2, cooled at 10 K/ps", "note": "Over 7 of 7 sites, with a standard error of about 0.12.", "r²SCAN": 2.37, "HSE06": 2.76, "DD-PBE0": 3.36, "HISS": 3.73, "HSE06, relaxed": 2.79}, {"member": "In:Ga:Zn = 1:1:4, cooled at 10 K/ps", "note": "Over 6 of 6 sites, with a standard error of about 0.19.", "r²SCAN": 3.01, "HSE06": 3.4, "DD-PBE0": 4.19, "HISS": 4.25, "HSE06, relaxed": 3.43}, {"member": "In:Ga:Zn = 0:1:2, cooled at 30 K/ps", "note": "Over 7 of 7 sites, with a standard error of about 0.21.", "r²SCAN": 3.79, "HSE06": 4.33, "DD-PBE0": 5.36, "HISS": 5.16, "HSE06, relaxed": 4.33}], "agreement": {"margin": 0.29, "all methods": {"on_each_member's_sign": {"agree": 3, "disagree": 0}, "on_each_pair's_order": {"agree": 3, "disagree": 0}}, "HSE06 against r²SCAN": {"on_each_member's_sign": {"agree": 3, "disagree": 0}, "on_each_pair's_order": {"agree": 3, "disagree": 0}, "mean_difference": 0.44, "mean_absolute_difference_as_percent_of_the_mean_size": 14.4, "mean_absolute_difference_in_changes_between_members_as_percent_of_their_mean_size": 10.6}, "DD-PBE0 against r²SCAN": {"on_each_member's_sign": {"agree": 3, "disagree": 0}, "on_each_pair's_order": {"agree": 3, "disagree": 0}, "mean_difference": 1.25, "mean_absolute_difference_as_percent_of_the_mean_size": 40.8, "mean_absolute_difference_in_changes_between_members_as_percent_of_their_mean_size": 40.8}, "HISS against r²SCAN": {"on_each_member's_sign": {"agree": 3, "disagree": 0}, "on_each_pair's_order": {"agree": 3, "disagree": 0}, "mean_difference": 1.32, "mean_absolute_difference_as_percent_of_the_mean_size": 43.3, "mean_absolute_difference_in_changes_between_members_as_percent_of_their_mean_size": 9.2}, "HSE06, relaxed against r²SCAN": {"on_each_member's_sign": {"agree": 3, "disagree": 0}, "on_each_pair's_order": {"agree": 3, "disagree": 0}, "mean_difference": 0.46, "mean_absolute_difference_as_percent_of_the_mean_size": 15.0, "mean_absolute_difference_in_changes_between_members_as_percent_of_their_mean_size": 8.5}}}, {"quantity": "the mean over sites of the formation energy at charge +1, in eV", "methods_and_checks": ["Plane-wave PAW DFT in our DFT code, in periodic amorphous cells of about 72 metal atoms that a learned potential quenched and r²SCAN relaxed. r²SCAN found the structures, and the hybrids are single points there. DD-PBE0 has 1/ε∞ of exact exchange, and HISS is a double range-separated hybrid. Each site is an O that was chosen for having the largest share of its cell's highest filled level in r²SCAN. \"HSE06, relaxed\" is no single point, but has each structure converged again in HSE06. At each charge DFT relaxed starting structures about the site. Where a first round of those gave a form of the wanted sort, with an even number of electrons, a learned potential proposed more. The lowest form of that sort was taken, which needn't be the lowest in the cell. Where hops were searched, it then settled, step by step, into any lower minimum that it reaches with its charge kept, either over less than 0.2 eV or, if that minimum is no hop away, by a way no higher than its lowest hop. The film wasn't annealed about it. No atom comes or goes, and charge 0 is the perfect film. At +2 two O are bonded, as a peroxide. The first starts lay within about 3.5 Å of the chosen O, and were followed wherever they relaxed to. At +1 one hole is trapped, within 4.2 Å of the chosen O, and may lie on other atoms. A single hole counts as trapped if two atoms have at least 0.45 of its spin in r²SCAN, by Hirshfeld's moments. r²SCAN tends to spread a hole, and to distort the film too little about it. It may find none where a hybrid would, and the hybrids' single points may bind one too weakly. That, or a missed form, would make the correlation energy U too low. So a hole was also relaxed in HSE06 directly, with the metals pushed back from one O near the defect, and the spin set there. It began from r²SCAN's lowest minimum, or from the form with no hole, and r²SCAN's starts may include its result. In \"HSE06, relaxed\", levels and comparisons between sites take the lower of the two forms, unless that hole went over 4.2 Å away. Where it's over 0.1 eV the lower, those comparisons leave out the other methods' values that involve this charge, as a film's means always do. They leave out those values in every method where HSE06's hole didn't stay at the defect, and r²SCAN's lies over 0.2 eV above one that spread or went elsewhere. A formation energy has the Fermi level at the same method's conduction edge and has Kumagai and Oba's correction for a charge's images. A level (q/q′) is the Fermi level at which those charges' lowest forms tie. Unless they say otherwise, levels are counted from the same method's conduction edge in the perfect cell, with its atoms at rest, so a positive one is in the band. The valence edge is that cell's highest filled level, and a level under it means that the holes would rather be in the band. Two charges' forms may lie at different places, and what is calculated from both then includes the energy of that move. A site that has no such form, as one that traps nothing, has no value. Two sites that lead to one form count once. The methods share their sites, so they can agree on a difference that is only the sites' scatter. At 30 sites of ten such defects in three compositions, r²SCAN's search was repeated with up to twice the starts and other random shakes. Of their 55 forms, 51 kept their energy within 0.05 eV. The other four differed by 0.3 to 0.5 eV (20 to 35% of r²SCAN's mean gap), two each way, so a search can miss a lower form. In cells four times as large, relaxed again in r²SCAN at the lower cutoff and with no new search, 55 formation energies moved by 0.13 eV, and 39 levels by 0.12 (root mean squares; both about 9% of that gap). Those of charged added O, of two holes and of two trapped electrons moved by up to 0.5. One lone hole spread further there. At the same structures, 16 r²SCAN levels differed in VASP by 0.04 eV, and 47 formation energies by 0.08 (root mean squares; 3 and 6% of that gap). From each method's conduction edge, 27 two-electron levels of added O, and of N, F or Cl in an O's place, lay on average 0.60 eV higher in r²SCAN than in the RPA with G₀W₀'s edge, and 0.42 higher in HSE06 (20 and 14% of G₀W₀'s gap). DD-PBE0's and HISS's differed from the RPA's by 2 and 4% of it (root mean squares). No energy or level of this defect in an amorphous film was compared with a measurement, so those and their trends with composition are unchecked. We found no sound measured energy of a peroxide of In, Ga or Zn. In crystals, the enthalpies of making Li₂O₂, SrO₂ and BaO₂ from their metals' oxides and O₂ were compared with measured ones, at 298 K and with r²SCAN's harmonic modes. HSE06's were too high by 0.29 eV for each added O (a root mean square; 49% of their size), which misses our bar of 0.2 eV, DD-PBE0's by 49%, HISS's by 41% and r²SCAN's by 27%. HSE06's changes between metals were off by 17% of the measured changes, within our bar of 50%. In crystalline β-Ga₂O₃ a spin resonance is put down to a hole that traps itself on one O, though that is disputed. r²SCAN's search found none there, which is a miss. HSE06's direct relaxation was added after that, and so doesn't count, but traps one, with its level 0.14 eV (3% of the gap) over the valence edge. HSE06's gap of amorphous InGaZnO₄ is 21% under measured ones, and DD-PBE0's and HISS's are 8 to 9% over."], "members": [{"member": "In:Ga:Zn = 1:0:2, cooled at 10 K/ps", "note": "Over 7 of 7 sites, with a standard error of about 0.08.", "HSE06, relaxed": 1.72}, {"member": "In:Ga:Zn = 1:1:4, cooled at 10 K/ps", "note": "Over 6 of 6 sites, with a standard error of about 0.05.", "HSE06, relaxed": 2.02}, {"member": "In:Ga:Zn = 0:1:2, cooled at 30 K/ps", "note": "Over 6 of 7 sites, with a standard error of about 0.06.", "HSE06, relaxed": 2.41}]}]}